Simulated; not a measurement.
{"formula": "La5Si3O13", "space_group": "P6_3/m", "property": "surface energy and band edges", "of": {"face": "(1 0 -1 0)", "termination": "half a plane of O, with La at 0.10 Å beneath it as cut"}, "method": {"name": "r²SCAN on a slab, with HSE06 for the band edges that are marked so", "program": "dft", "known_error": "Magnets with a gap are untested, and on ten faces of other crystals ionisation energies were on average 0.8 eV too low in r²SCAN and 0.4 eV off in HSE06, and up to 1.7 and 1.1 too low."}, "notes": ["Those differ slightly, which adds to the error of any difference between the runs, and can by itself fail a check.", "The slab was started in the crystal's magnetic order, and no other was tried at the face.", "The cut leaves half of one plane on each side, and a face that ends in a whole plane can have very different values.", "The cut breaks 11.3 La–O (2.33 to 2.59 Å) and 2.8 Si–O (1.62 Å) bonds per nm², for the two new faces together.", "The slab's atoms weren't shaken in DFT, so any distortion that orders the orbitals at the face may have been missed. In our tests with a U on six faces whose ions have a choice of orbitals, shaking lowered two surface energies, by 12 and 23%.", "The slab is bare and stoichiometric. A learned potential (PET-OMat) chose its cut and starting positions, from which r²SCAN relaxed it, with its middle held. A reconstruction may have been missed.", "The remaining notes are on the crystal's structure and ground state.", "r²SCAN can choose the wrong magnetic order, or give one to a crystal that really has none."], "caution": "The crystal's structure or ground state is in some doubt; see the notes after the results.", "structure": {"cell": {"a": 9.787, "c": 7.215}, "sites": [["La", "4f", "1/3", "2/3", 0.0085], ["La", "6h", 0.0118, 0.2435, 0.25], ["Si", "6h", 0.4, 0.3676, 0.25], ["O", "2a", 0, 0, 0.25], ["O", "6h", 0.1585, 0.6822, 0.25], ["O", "6h", 0.5298, 0.122, 0.25], ["O", "12i", 0.093, 0.344, 0.5693]], "relaxed_in": "r²SCAN", "starting_structure": "a calculated one from the Materials Project", "slab": {"atoms": 126, "thickness_A": 25.4, "surface_cell": {"a": 7.22, "b": 9.79, "gamma": 90.0}}}, "values": {"surface_energy_J_per_m2": 0.57, "ionisation_energy_eV": 2.13, "electron_affinity_eV": 1.98, "ionisation_energy_hse06_eV": 2.05, "electron_affinity_hse06_eV": 1.58, "gap_at_face_eV": 0.15, "tensile_surface_stress_averaged_over_directions_N_per_m": 1.3, "outer_atoms_move_out_from_slab_middle_A": {"O": -0.41}}, "ground_state": {"method": "r²SCAN", "program": "dft", "energy_above_hull_meV_per_atom": 49, "magnetic_order": "antiferromagnetic"}, "notes_on_the_results": {"notes": ["Another cut of this face gives 0.66 J/m².", "The remaining notes are on the crystal's structure and ground state.", "In r²SCAN, a gap as narrow as this crystal's is often half the real one, or less."]}, "run_times": {"this_property": ["The learned potential PET-OMat, first guess at the structure, which DFT may not use (42 atoms): 11 s on 4 vCPUs (AMD EPYC).", "The learned potential PET-OMat, screening and relaxations of candidate slabs, 4 runs: from 2.4 min (at most 96 atoms, 1 face) to 27 min (at most 200 atoms, 9 faces) on 16 vCPUs (AMD EPYC), summing to 39 min.", "r²SCAN relaxation in a fixed cell, 2 runs (84 atoms, spin-polarised, cell with vacuum): 15 s (9 k-points, 6 steps) and 23 s (6 k-points, 14 steps) on one H100 GPU.", "r²SCAN relaxation in a fixed cell, 3 runs (84 atoms, spin-polarised, cell with vacuum): from 5.9 min (12 k-points, 10 steps) to 7.8 min (6 k-points, 14 steps) on 16 vCPUs, summing to 21 min.", "r²SCAN single point (84 atoms, 9 k-points, spin-polarised, cell with vacuum): 4.3 min on 16 vCPUs (Intel Xeon).", "r²SCAN single point, 3 runs (84 atoms, cell with vacuum): from 5 s (12 k-points) to 7 s (9 k-points, spin-polarised) on one H100 GPU, summing to 19 s.", "r²SCAN single point, 4 runs (42 atoms): from 37 s (48 k-points) to 4.4 min (48 k-points, spin-polarised) on 4 vCPUs, summing to 11 min.", "r²SCAN relaxation in a fixed cell, 9 runs (spin-polarised, cell with vacuum): from 6.1 min (84 atoms, 12 k-points, 10 steps) to 46 min (126 atoms, 6 k-points, 19 steps) on 16 vCPUs (AMD EPYC), summing to 2.4 h.", "r²SCAN relaxation in a fixed cell, 2 runs (126 atoms, 12 k-points, spin-polarised, cell with vacuum): 13 min (6 steps) and 21 min (9 steps) on 32 vCPUs (AMD EPYC).", "r²SCAN single point, 11 runs: from 36 s (84 atoms, 6 k-points, cell with vacuum) to 5.2 min (42 atoms, 384 k-points, spin-polarised) on 16 vCPUs, summing to 28 min.", "r²SCAN single point, 3 runs (126 atoms, spin-polarised, cell with vacuum): from 11 min (48 k-points) to 14 min (30 k-points) on 32 vCPUs (AMD EPYC), summing to 38 min.", "r²SCAN single point with band energies, 4 runs (spin-polarised): from 27 s (42 atoms, 36 k-points, bands at 1 k-point) to 12 min (126 atoms, 12 k-points, bands at 14 k-points, cell with vacuum) on 16 vCPUs, summing to 19 min.", "r²SCAN single point with band energies, 2 runs (126 atoms, 30 k-points, bands at 14 k-points, spin-polarised, cell with vacuum): 17 to 20 min each on 32 vCPUs (AMD EPYC).", "HSE06 single point with band energies (42 atoms, 3×3×3 k-mesh, bands at 3 k-points, spin-polarised): 2.3 min on 32 vCPUs (AMD EPYC).", "HSE06 single point with band energies, 3 runs (42 atoms, 3×3×3 k-mesh, spin-polarised): from 3.1 min to 5.6 min (both of those: bands at 9 k-points) on 32 vCPUs, summing to 13 min.", "HSE06 single point, 5 runs (84 atoms, cell with vacuum): from 3.8 min (9 k-points) to 19 min (6 k-points, spin-polarised) on 16 vCPUs (AMD EPYC), summing to 47 min.", "r²SCAN relaxation in a fixed cell (126 atoms, 20 k-points, spin-polarised, cell with vacuum, 5 steps): 4.6 h on 16 vCPUs (AMD EPYC).", "Together these used 222 vCPU-hours and 57 s of an H100.", "These runs were for 5 cuts of its faces together."]}}